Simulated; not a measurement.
{"formula": "In2GeF6", "space_group": "Fm-3m", "property": "Bader charges", "method": {"name": "r²SCAN, with Bader's analysis of the density", "program": "our DFT code", "known_error": "In our tests on over 100 crystals, our DFT code's and VASP's mean charges of an element differed by 0.01 e in the median, and by about 0.3 e at most, in perchlorates, where our DFT code's match a calculation with all the electrons."}, "notes": ["A Bader charge is not an oxidation state: in a salt it's usually smaller, and in an alloy it also counts how the atoms share the space.", "Our own script averages the atoms' charges, and gives any maximum of the density on a bond between two like atoms of a non-metal or metalloid to those atoms.", "The remaining notes are on the crystal's structure and ground state.", "The gap of a halide in r²SCAN is typically 25 to 35% too narrow, by our tests."], "caution": "The crystal's structure or ground state is in some doubt; see the notes after the results.", "structure": {"cell": {"a": 8.518}, "sites": [["In", "8c", 0.25, 0.25, 0.25], ["Ge", "4a", 0, 0, 0], ["F", "24e", 0.2122, 0, 0]], "relaxed_in": "r²SCAN", "starting_structure": "a calculated one from the Alexandria database"}, "values": {"mean_charges_e": {"In": 0.97, "Ge": 2.77, "F": -0.78}, "mean_basin_volumes_Å3": {"In": 27.4, "Ge": 5.4, "F": 15.1}}, "ground_state": {"method": "r²SCAN", "program": "our DFT code", "energy_above_hull_meV_per_atom": 171, "magnetic_order": "none"}, "notes_on_the_results": {"notes": ["The basins leave out 2% of the cell, where the density is under 0.001 electrons per bohr³.", "The remaining notes are on the crystal's structure and ground state.", "Another structure of this formula, one built by analogy with a form of Tl₂GeF₆, in space group P-3m1, lies 8 meV per atom below the crystal."]}, "run_times": {"this_property": ["Our DFT code, r²SCAN single point with Bader charges (9 atoms, 6×6×6 k-mesh): 7 s on 4 vCPUs (AMD EPYC)."]}}